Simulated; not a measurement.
{"formula": "CaZrSb", "space_group": "P4/nmm", "property": "Bader charges", "method": {"name": "r²SCAN+rVV10, with Bader's analysis of the density", "program": "our DFT code", "known_error": "In our tests on over 100 crystals, our DFT code's and VASP's mean charges of an element differed by 0.01 e in the median, and by about 0.3 e at most, in perchlorates, where our DFT code's match a calculation with all the electrons."}, "notes": ["A Bader charge is not an oxidation state: in a salt it's usually smaller, and in an alloy it also counts how the atoms share the space.", "Our own script averages the atoms' charges, and gives any maximum of the density on a bond between two like atoms of a non-metal or metalloid to those atoms.", "Electrons between the atoms, as in an electride, count as an atom's unless the density has a maximum there.", "The values leave out spin–orbit coupling."], "structure": {"origin_choice": 2, "cell": {"a": 4.379, "c": 8.279}, "sites": [["Ca", "2c", 0.25, 0.25, 0.3446], ["Zr", "2a", 0.75, 0.25, 0], ["Sb", "2c", 0.25, 0.25, 0.7418]], "relaxed_in": "r²SCAN+rVV10", "starting_structure": "a calculated one from the Open Quantum Materials Database"}, "values": {"mean_charges_e": {"Ca": 1.35, "Zr": 0.57, "Sb": -1.92}, "mean_basin_volumes_Å3": {"Ca": 15.0, "Zr": 21.5, "Sb": 42.8}}, "ground_state": {"method": "r²SCAN+rVV10", "program": "our DFT code", "energy_above_hull_meV_per_atom": 21, "magnetic_order": "none"}, "run_times": {"this_property": ["Our DFT code, r²SCAN+rVV10 single point with Bader charges (6 atoms, 512 k-points, spin-polarised): 36 s on 4 vCPUs (AMD EPYC)."]}}